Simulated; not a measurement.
{"formula": "RhPt2Ge4", "space_group": "R-3m", "property": "Bader charges", "method": {"name": "r²SCAN, with Bader's analysis of the density", "program": "our DFT code", "known_error": "In our tests on over 100 crystals, our DFT code's and VASP's mean charges of an element differed by 0.01 e in the median, and by about 0.3 e at most, in perchlorates, where our DFT code's match a calculation with all the electrons."}, "notes": ["Sites are numbered by element in the order of the structure's list, and are given only where an element's atoms differ by 0.05 e or more.", "A Bader charge is not an oxidation state: in a salt it's usually smaller, and in an alloy it also counts how the atoms share the space.", "Our own script averages the atoms' charges, and gives any maximum of the density on a bond between two like atoms of a non-metal or metalloid to those atoms.", "Electrons between the atoms, as in an electride, count as an atom's unless the density has a maximum there.", "The values leave out spin–orbit coupling."], "values": {"mean_charges_e": {"Rh": -0.42, "Pt": -0.87, "Ge": 0.54}, "charges_of_unlike_sites_e": {"Ge1": 0.61, "Ge2": 0.46}, "mean_basin_volumes_Å3": {"Rh": 17.4, "Pt": 20.9, "Ge": 15.3}}, "structure": {"cell": {"a": 3.923, "c": 27.087}, "sites": [["Rh", "3a", 0, 0, 0], ["Pt", "6c", 0, 0, 0.0995], ["Ge", "6c", 0, 0, 0.1971], ["Ge", "6c", 0, 0, 0.3772]], "relaxed_in": "r²SCAN", "starting_structure": "a calculated one from the Alexandria database"}, "ground_state": {"method": "r²SCAN", "program": "our DFT code", "energy_above_hull_meV_per_atom": 104, "magnetic_order": "none"}, "run_times": {"this_property": ["Our DFT code, r²SCAN single point with Bader charges (7 atoms, 784 k-points): 37 s on 4 vCPUs (Intel Xeon)."]}}